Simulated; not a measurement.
{"step": "SiCl3OC(CH3)(CHC(CH3)(O))* → SiCl2OC(CH3)(CHC(CH3)(O))* + Cl*", "face": "NiSi(111)", "about": "Part of a network of reactions for the thermal atomic layer deposition of NiSi on itself. The slab was cut from the crystal at rev-vdW-DF2's lattice (a = 5.156, b = 3.364, c = 5.600 Å), and is 8.2 Å thick, with its lowest 57% of atoms held and Ni and Si outermost. In rev-vdW-DF2 it had the lowest surface energy, by only 1 to 3%, of 39 endings of 9 low-index faces that aren't polar, each in its smallest cell, at chemical potentials midway between those of the film's equilibria with its two neighbouring solids. In rev-vdW-DF2's tests of this slab with Cl, CO and an adatom, a finer k-mesh than the energies' moved an energy of adsorption by up to 0.01 eV (0.8%), a wider cell (where the site was the same) by 0.009 eV (0.7%), and more held layers by 0.03 eV (2.3%), where the percentages are of those energies' mean size.", "method": "Plane-wave PAW DFT in our DFT code. rev-vdW-DF2 made the structures and vibrations, from starts that learned potentials proposed, and r²SCAN+rVV10, optB88-vdW and RPBE are single points on those structures. optB88-vdW is close kin to rev-vdW-DF2, so their agreement shows little, and RPBE has no dispersion, so it binds large fragments too weakly. A star marks what is adsorbed. Each fragment is alone in its cell on a clean face, where a film that grows is crowded and rough. Energies are electronic, with no zero-point energy unless they say so. The slab is Ni56Si64, with its lowest 68 atoms held, in a cell of 1.54 nm² by 27.5 Å, with a dipole correction. Its k-mesh is 2×2 shifted for structures and 3×3 shifted for energies, which are extrapolated from a Gaussian smearing of 0.2 eV. Each energy had a search for lower electronic states. rev-vdW-DF2's also tested for a magnet, and the other methods have spin only where it found one. Wavenumbers are with the slab held still, so by the reduced mass the stretch of a bond to one of its atoms is too low, by up to about half where that atom is much the lighter. Reactants and products are each at their lowest found, and apart, from runs that aren't among those timed here. For a metal complex that any cycle doses, a whole silane, H2, O2, O3 and N2O, that is only among the forms in which it lands from the gas. Free molecules and solids were relaxed in rev-vdW-DF2 too, in cells and meshes of their own, and each method has one cutoff for them and the slab. Atoms count as bonded within 1.22 times the sum of their covalent radii plus 0.1 Å, and hollows of different stacking aren't told apart.", "search": "The learned potential PET-MAD began 18 scans and 40 guesses with the bonds half made, and refined the lowest, which it also tried at 24 other places. Another learned potential climbed from 32 copies of the lowest tops. DFT tried 3 of the lowest paths, and a lower one may exist. Moves between sites and conformers are taken to be faster than the step. One calculator jumped between all these structures, which is the likely cause of any warning on its trajectory's energy.", "known_errors": ["Against 15 barriers of small molecules on Ru, Rh, Ir and NiAl, derived from measurements (three are those of functionals that match molecular beams, one of them RPBE), the mean absolute error was 0.41 eV (46% of the mean size) in rev-vdW-DF2, 0.50 (55%) in r²SCAN+rVV10, 0.35 (39%) in optB88-vdW and 0.16 (18%) in RPBE. On average rev-vdW-DF2 put the 7 from the gas 0.56 eV (77%) too low, the 5 splittings on the surface 0.29 eV (31%) too low and the 3 recombinations 0.28 eV (22%) too high. In rev-vdW-DF2, 29 differences between them of over 0.2 eV (0.87 on average) were 58% off, and 86% had the right sign. So rev-vdW-DF2 missed our pass mark (0.2 eV and 25%, with differences under 50% off and 85% right in sign). RPBE met it. Trends between faces are barely tested. No measured case had a halogen, a precursor or a large ligand, or was on Mo or a silicide.", "A random 162 steps were searched again on PET-MAD alone, about three times as hard and from another seed. In rev-vdW-DF2 its top was over 0.1 eV lower (about 14% of a typical barrier) in 24, and that much higher in 11. Only 10 of the lower ones were converged saddles that lead to the products, and those were at most 0.5 eV lower.", "As a test of the program alone, VASP made r²SCAN+rVV10 single points on the same structures for 1099 steps of smaller fragments without spin. Its barriers differed from our DFT code's by a mean 0.004 eV (0.6% of their mean size), and by at most 0.03."], "outcome": "The top is a saddle that was converged on DFT's forces, with a negative curvature along its mode. DFT relaxations from its two sides gave the structures before and after it. Those could stop at 0.05 eV/Å, so either may be a shelf and no true minimum. The saddle's mode hardly changes the reacting Si–Cl distance, so it's mainly another motion, such as a turn, a slide or an approach to the slab.", "top_above_the_reactants_eV": {"rev-vdW-DF2": 0.91, "r²SCAN+rVV10": 0.91, "optB88-vdW": 1.03, "RPBE": 1.05, "range": "0.14 eV, 14% of their mean size (0.12 eV without RPBE)"}, "top_above_the_free_molecule_eV": {"rev-vdW-DF2": -1.21, "r²SCAN+rVV10": -1.46, "optB88-vdW": -1.28, "RPBE": 0.72, "range": "2.18 eV, 187% of their mean size (0.25 eV without RPBE)", "signs": "differ, but only by RPBE's"}, "reaction_energy_eV": {"rev-vdW-DF2": -1.63, "r²SCAN+rVV10": -1.87, "optB88-vdW": -1.45, "RPBE": -1.13, "range": "0.74 eV, 49% of their mean size (0.42 eV without RPBE)", "signs": "agree"}, "rates": {"about": "By transition-state theory, at kT/h over the highest in free energy of the top and the two sides, with no tunnelling, diffusion or count of equivalent paths. Where two fragments meet, a constant is per site, and is to be multiplied by both coverages. The adsorbate's atoms vibrate harmonically on a rigid slab, with imaginary modes and those under 50 cm⁻¹ raised to that, which understates the entropy of what is loosely bound.", "°C": [200, 300, 400], "forward": {"rev-vdW-DF2_zero_point_change_to_the_top_eV": -0.03, "rev-vdW-DF2_prefactor_over_the_top_at_300_°C_per_s": "9.4e+11", "log10_rate_constant_per_s": {"rev-vdW-DF2": [2.6, 4.2, 5.4], "r²SCAN+rVV10": [2.6, 4.2, 5.4], "optB88-vdW": [1.3, 3.2, 4.5], "RPBE": [1.1, 3.0, 4.3], "range": [1.5, 1.2, 1.1], "range_without_RPBE": [1.3, 1.0, 0.9]}}, "backward": {"rev-vdW-DF2_zero_point_change_to_the_top_eV": 0.0, "rev-vdW-DF2_prefactor_over_the_top_at_300_°C_per_s": "1.6e+13", "log10_rate_constant_per_s": {"rev-vdW-DF2": [-13.9, -9.1, -5.8], "r²SCAN+rVV10": [-16.3, -11.1, -7.5], "optB88-vdW": [-13.2, -8.6, -5.3], "RPBE": [-10.0, -5.9, -3.0], "range": [6.3, 5.2, 4.5], "range_without_RPBE": [3.1, 2.5, 2.2]}}, "from_the_gas": {"about": "Of an ideal gas that is trapped at every collision, and then either leaves or takes this step, on 15 sites a nm².", "collisions_per_site_and_s_at_10_Pa": [5300.0, 4800.0, 4400.0], "log10_chance_per_collision": {"rev-vdW-DF2": [0.0, 0.0, 0.0], "r²SCAN+rVV10": [0.0, 0.0, 0.0], "optB88-vdW": [0.0, 0.0, 0.0], "RPBE": [-15.3, -13.9, -12.9], "range": [15.3, 13.9, 12.9], "range_without_RPBE": [0.0, 0.0, 0.0]}}}, "in_rev-vdW-DF2": {"apart": {"SiCl3OC(CH3)(CHC(CH3)(O))*": "O to 1 Si; C to 1 Si", "SiCl2OC(CH3)(CHC(CH3)(O))*": "C to 1 Si (×3); O to 1 Ni and 1 Si; Si to 1 Ni", "Cl*": "Cl to 1 Si"}, "along_the_path": {"before": {"eV_against_the_top_on_the_structures_mesh": -0.61, "parting_Si15–Cl17_Å": 2.03, "bonded": "C to 1 Si (×2); O to 1 Si"}, "top": {"eV_against_the_top_on_the_structures_mesh": 0.0, "parting_Si15–Cl17_Å": 2.1, "bonded": "C to 1 Si (×2); O to 1 Si"}, "after": {"eV_against_the_top_on_the_structures_mesh": -1.67, "parting_Si15–Cl17_Å": 3.87, "bonded": "C to 1 Si (×2); O to 1 Si; Si to 1 Si; Cl to 1 Si"}}, "at_the_top": {"bonds_to_the_slab_Å": {"C5–Si(s)": [1.99], "O6–Si(s)": [1.7], "C7–Si(s)": [2.06]}, "own_bonds_Å": {"C1–C5": 1.52, "C5–O6": 1.45, "C5–C7": 1.54, "C7–C9": 1.43, "C9–C10": 1.49, "C9–O14": 1.31, "O14–Si15": 1.75, "Si15–Cl16": 2.05, "Si15–Cl17": 2.1, "Si15–Cl18": 2.11}, "bader_charge_e": -1.7, "bader_charges_e": {"C1": 0.03, "C5": -0.07, "O6": -1.3, "C7": -0.42, "C9": 0.65, "C10": 0.01, "O14": -1.33, "Si15": 2.65, "Cl16": -0.74, "Cl17": -0.71, "Cl18": -0.73}, "work_function_eV": {"clean": 4.92, "with_it": 4.69}, "largest_move_of_a_slab_atom_Å": 0.52, "wavenumbers_cm-1": "102i 18 44 65 87 103 118 141 143 169 174 202 212 220 226 249 261 292 338 341 407 436 450 506 543 562 572 631 639 819 852 914 938 981 1005 1037 1068 1104 1196 1341 1346 1359 1372 1414 1420 1431 1438 2928 2931 2987 2988 3003 3023 3033", "structure_Å": "C1 0.00 0.00 2.70; H2 0.71 0.81 2.90; H3 -0.99 0.44 2.51; H4 -0.06 -0.65 3.59; C5 0.44 -0.81 1.49; O6 -0.54 -1.85 1.25; C7 1.78 -1.54 1.74; H8 1.57 -2.56 2.10; C9 2.96 -1.04 2.37; C10 3.90 -2.00 3.02; H11 4.95 -1.76 2.77; H12 3.69 -3.03 2.73; H13 3.80 -1.91 4.12; O14 3.26 0.23 2.31; Si15 4.68 1.09 2.84; Cl16 4.14 3.07 2.71; Cl17 6.76 0.83 2.91; Cl18 4.35 0.71 4.89; Si(s) 0.28 0.22 -0.21; Si(s) -0.52 -2.67 -0.23; Si(s) 2.62 -1.87 -0.11"}}, "notes": ["SiCl3OC(CH3)(CHC(CH3)(O))* is taken as it lands from the gas, with no full bond from its Si to the slab. A form with one may be much lower, and may be the one in which it lands on another face.", "Whatever has over nine atoms other than H is in a wider cell than the rest. Each energy is taken against its own cell's clean slab."], "doubts": ["Some of these results are doubtful; see the notes after them."], "notes_on_the_results": {"doubts": ["SiCl2OC(CH3)(CHC(CH3)(O))* moves an atom of the slab by 0.77 Å, so it doesn't simply lie on the face as that was cut."]}, "run_times": ["a search for a fragment's poses with the learned potential PET-MAD (138 atoms): 1,641 s on 16 vCPUs (AMD EPYC).", "a search for a step's saddles with the learned potential PET-MAD (138 atoms): 1,429 s on 16 vCPUs (AMD EPYC).", "rev-vdW-DF2 search for a saddle and its ends in our DFT code, with the learned potential PET-MAD choosing the steps (138 atoms): 2,344 s on 16 vCPUs (AMD EPYC).", "rev-vdW-DF2 relaxation of a slab in our DFT code (120 atoms): 55 s on 16 vCPUs (AMD EPYC).", "rev-vdW-DF2 single point on a slab in our DFT code, with a search for lower electronic states, 3 runs (120 to 138 atoms): 36 to 1,283 s each on 16 vCPUs (AMD EPYC).", "r²SCAN+rVV10 single point on a slab in our DFT code, with a search for lower electronic states, 2 runs (120 to 138 atoms): 214 to 342 s each on 16 vCPUs (AMD EPYC).", "optB88-vdW single point on a slab in our DFT code, with a search for lower electronic states, 2 runs (120 to 138 atoms): 69 to 89 s each on 16 vCPUs (AMD EPYC).", "RPBE single point on a slab in our DFT code, with a search for lower electronic states, 2 runs (120 to 138 atoms): 54 to 80 s each on 16 vCPUs (AMD EPYC).", "searches for saddles and their ends with a learned potential, and not DFT (138 atoms): 31 s on one shared H100.", "rev-vdW-DF2 force constants of an adsorbate by finite differences in our DFT code, 3 runs (138 atoms): 1,054 to 1,595 s each on 16 vCPUs (AMD EPYC, Intel Xeon)."]}